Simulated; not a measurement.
{"formula": "Ba5Nb2O10", "space_group": "Cmc2_1", "property": "phonon spectrum", "method": {"name": "harmonic phonons by finite displacements in r²SCAN", "program": "Our DFT code for the forces and phonopy 4.13 for the interpolation, with our own scripts for the force constants and sums", "known_error": "In our tests of r²SCAN, 11 of 136 crystals with a measured structure had an imaginary mode, and in 7 crystals whose lowest mode was at 20i to 73i cm⁻¹, VASP's lay within 9 cm⁻¹ of it."}, "notes": ["The force constants are from frozen waves at 6 distinct wavevectors, on a superlattice that is at least 12 Å across.", "The LO–TO splitting is from Born charges and ε∞ found by perturbation theory in our DFT code with r²SCAN.", "The zone's boundary is listed only where a wave doubles the cell.", "The dispersion's lines are in the reciprocal axes of the conventional cell, and run from Γ up to the wave that doubles the primitive cell. A point with * is interpolated, which is least sure for the lowest branches, and can make a real mode imaginary. At ζ = 0 the longitudinal modes have their shift for that direction. Only the lowest and the highest modes are listed, and … stands for the rest.", "A negative frequency is an imaginary one.", "Wavevectors q are in the reciprocal axes of the conventional cell. After ≡ comes the shortest equivalent one.", "The remaining notes are on the crystal's structure and ground state.", "In a wide-gap oxide of Ti, V, Nb, Ta, Mo or W, the gap in r²SCAN is typically 0 to 15% below the measured edge of absorption, by our tests."], "caution": "Some of these results are doubtful; see the notes after them.", "structure": {"cell": {"a": 6.045, "b": 10.603, "c": 18.197}, "sites": [["Ba", "4a", 0, 0.0038, 0], ["Ba", "4a", 0, 0.0047, 0.2302], ["Ba", "4a", 0, 0.3111, 0.3874], ["Ba", "4a", 0, 0.3245, 0.6139], ["Ba", "4a", 0, 0.3477, 0.8425], ["Nb", "4a", 0, 0.3356, 0.0355], ["Nb", "4a", 0, 0.3407, 0.1967], ["O", "4a", 0, 0.071, 0.366], ["O", "4a", 0, 0.193, 0.1272], ["O", "4a", 0, 0.4769, 0.9734], ["O", "4a", 0, 0.4874, 0.7332], ["O", "8b", 0.2218, 0.407, 0.1109], ["O", "8b", 0.2289, 0.2373, 0.9904], ["O", "8b", 0.2398, 0.2847, 0.2549]], "relaxed_in": "r²SCAN", "starting_structure": "a calculated one from the Alexandria database"}, "values": {"has_imaginary_modes": true, "most_imaginary_frequency_cm-1": -78, "most_imaginary_at": "q = (1, 0, 0) ≡ (0, 1, 0)", "highest_frequency_cm-1": 790, "optical_frequencies_at_gamma_cm-1": [-77, -72, -17, -10, 39, 39, 45, 52, 53, 65, 66, 70, 74, 75, 79, 80, 85, 88, 89, 90, 92, 94, 99, 105, 107, 108, 112, 113, 113, 115, 115, 119, 120, 123, 125, 125, 127, 127, 129, 136, 139, 147, 164, 165, 167, 173, 178, 185, 189, 192, 193, 198, 201, 238, 240, 282, 284, 289, 293, 294, 295, 298, 312, 318, 322, 326, 339, 342, 342, 346, 354, 362, 379, 387, 410, 410, 413, 419, 420, 449, 450, 451, 451, 530, 561, 564, 579, 581, 582, 588, 614, 615, 619, 632, 638, 745, 774, 788, 790], "frequencies_at_zone_boundary_cm-1": {"q = (1, 0, 0) ≡ (0, 1, 0)": [-78, -74, 51, 52, 53, 54, 55, 55, 58, 61, 61, 63, 66, 72, 73, 76, 77, 78, 81, 82, 86, 90, 92, 93, 96, 98, 100, 107, 107, 109, 116, 116, 117, 120, 125, 129, 132, 136, 140, 150, 150, 152, 156, 156, 162, 163, 182, 184, 190, 199, 201, 204, 210, 210, 219, 222, 252, 259, 270, 272, 274, 282, 282, 285, 292, 294, 307, 315, 332, 336, 342, 350, 351, 356, 368, 371, 394, 403, 406, 406, 435, 435, 446, 446, 462, 468, 530, 533, 540, 540, 583, 584, 615, 615, 655, 656, 708, 709, 736, 739, 770, 770], "q = (1, 0, 1/2) ≡ (0, 1, 1/2)": [-76, -76, 51, 51, 53, 53, 56, 56, 61, 61, 61, 61, 71, 71, 76, 76, 76, 76, 82, 82, 85, 85, 91, 91, 97, 97, 103, 103, 108, 108, 114, 114, 119, 119, 125, 125, 140, 140, 141, 141, 150, 150, 156, 156, 162, 162, 183, 183, 195, 195, 204, 204, 210, 210, 220, 220, 255, 255, 272, 272, 273, 273, 284, 284, 296, 296, 313, 313, 336, 336, 346, 346, 351, 351, 371, 371, 399, 399, 406, 406, 435, 435, 446, 446, 465, 465, 532, 532, 540, 540, 583, 583, 615, 615, 655, 655, 708, 708, 738, 738, 770, 770], "q = (0, 0, 1/2)": [-75, -75, -16, -16, 21, 21, 26, 26, 45, 45, 58, 58, 62, 62, 73, 73, 76, 76, 79, 79, 88, 88, 96, 96, 98, 98, 103, 103, 106, 106, 112, 112, 115, 115, 119, 119, 123, 123, 126, 126, 127, 127, 137, 137, 166, 166, 175, 175, 177, 177, 188, 188, 192, 192, 200, 200, 239, 239, 286, 286, 293, 293, 296, 296, 313, 313, 324, 324, 342, 342, 344, 344, 354, 354, 384, 384, 410, 410, 416, 416, 420, 420, 450, 450, 451, 451, 561, 561, 579, 579, 582, 582, 614, 614, 618, 618, 639, 639, 775, 775, 789, 789], "q = (1/2, 1/2, 0)": [-37, -8, 42, 46, 52, 52, 62, 63, 64, 67, 67, 69, 72, 72, 75, 75, 77, 79, 80, 81, 85, 87, 92, 92, 98, 100, 107, 107, 110, 115, 116, 118, 123, 125, 127, 129, 137, 140, 142, 147, 148, 149, 158, 163, 171, 171, 180, 183, 191, 195, 201, 206, 211, 213, 227, 229, 241, 253, 268, 275, 276, 281, 290, 294, 299, 304, 310, 317, 318, 331, 339, 347, 358, 358, 365, 366, 400, 406, 419, 420, 425, 427, 435, 435, 479, 484, 506, 510, 538, 539, 585, 586, 614, 615, 670, 679, 694, 701, 735, 736, 768, 769], "q = (1/2, 1/2, 1/2)": [-26, -26, 44, 44, 52, 52, 63, 63, 65, 65, 69, 69, 73, 73, 76, 76, 77, 77, 79, 79, 86, 86, 92, 92, 101, 101, 108, 108, 110, 110, 116, 116, 125, 125, 127, 127, 139, 139, 142, 142, 152, 152, 158, 158, 172, 172, 182, 182, 193, 193, 203, 203, 212, 212, 228, 228, 246, 246, 270, 270, 277, 277, 295, 295, 303, 303, 311, 311, 327, 327, 339, 339, 360, 360, 365, 365, 403, 403, 420, 420, 426, 426, 435, 435, 482, 482, 508, 508, 539, 539, 586, 586, 615, 615, 674, 674, 698, 698, 736, 736, 769, 769]}, "dispersion_cm-1": {"(ζ, 0, 0)": {"ζ = 0": [-77, -53, -17, 0, 0, 0, 36, 39, 39, 45, 52, 53, 66, 66, 70, 75, 75, "…", 711, 745, 774, 788, 790], "ζ = 1/2*": [-36, -12, 38, 42, 52, 53, 58, 60, 66, 66, 69, 70, 72, 74, 78, "…", 706, 735, 736, 768, 769], "ζ = 1": [-78, -74, 51, 52, 53, 54, 55, 55, 58, 61, 61, 63, 66, 72, 73, "…", 709, 736, 739, 769, 770]}, "(0, ζ, 0)": {"ζ = 0": [-77, -72, -17, -10, 0, 0, 0, 39, 39, 45, 52, 56, 65, 67, 70, 74, 75, "…", 711, 745, 775, 788, 790], "ζ = 1/2*": [-75, -73, 32, 35, 38, 45, 46, 48, 49, 58, 61, 65, 68, 70, 71, "…", 711, 741, 757, 778, 779], "ζ = 1": [-78, -74, 51, 52, 53, 54, 55, 55, 58, 61, 61, 63, 66, 72, 73, "…", 709, 736, 739, 769, 770]}, "(0, 0, ζ)": {"ζ = 0": [-77, -72, -17, -10, 0, 0, 0, 39, 39, 45, 52, 53, 65, 66, 71, 74, 75, "…", 639, 774, 777, 788, 790], "ζ = 1/4*": [-77, -73, -17, -14, 11, 15, 26, 32, 34, 51, 52, 56, 63, 65, 71, "…", 639, 775, 776, 788, 790], "ζ = 1/2": [-75, -75, -16, -16, 21, 21, 26, 26, 45, 45, 58, 58, 62, 62, 73, 73, 76, 76, 79, 79, 88, 88, 96, 96, 98, 98, 103, 103, 106, 106, "…", 614, 614, 618, 618, 639, 639, 775, 775, 789, 789]}}, "density_of_states": {"bin_width_cm-1": 40, "percent_of_modes": [2, 13, 16, 11, 7, 5, 4, 7, 5, 4, 5, 3, 2, 2, 2, 2, 2, 2, 2, 2], "percent_imaginary": 2.0}, "mean_frequency_cm-1": null, "zero_point_energy_meV_per_atom": null, "vibrational_entropy_J_per_K_mol_atoms": null, "isochoric_heat_capacity_J_per_K_mol_atoms": null}, "ground_state": {"method": "r²SCAN", "program": "our DFT code", "energy_above_hull_meV_per_atom": 17, "magnetic_order": "none"}, "notes_on_the_results": {"notes": ["There are imaginary modes at 6 of the 6 wavevectors that were calculated. The lowest calculated mode is 78i cm⁻¹ at the zone-boundary point q = (1, 0, 0) ≡ (0, 1, 0). It has 65% of its kinetic energy on O and 33% on Ba, and moves the atoms mostly along a. O moves furthest. So the crystal would distort at 0 K, unless zero-point motion prevents it. Heat can make such a structure stable, which harmonic phonons can't show.", "The optical frequencies at Γ are without the shift of the longitudinal modes, which takes none above the highest.", "The sums over the modes don't count as values, since they need every mode to be real. With every imaginary mode, which is 2.0% of all, taken as a real one of the same size, the sums over the zone give a mean frequency of 267 cm⁻¹, a zero-point energy of 49.6 meV per atom, and at 298 K an entropy of 28.8 and a heat capacity of 20.9 J/(K·mol of atoms). The lowest gap in the spectrum runs from 232 to 238 cm⁻¹."]}, "run_times": {"this_property": ["Our DFT code, r²SCAN single point, 259 runs: from 25 s (34 atoms, 64 k-points) to 92 s (68 atoms, 32 k-points) on 16 vCPUs (AMD EPYC), summing to 4.3 h.", "Our DFT code, r²SCAN DFPT permittivity and Born charges with their ground state (34 atoms, 24 k-points, further k-points of its own for the field's response): 42 s on 16 vCPUs (AMD EPYC).", "phonopy, phonon spectrum and thermal properties from given force constants (34 atoms): 19 s on 4 vCPUs (Intel Xeon).", "phonopy, phonon density of states from given force constants (34 atoms): 4 s on 4 vCPUs (AMD EPYC).", "phonopy, phonon dispersion from given force constants (34 atoms): 2 s on 4 vCPUs (Intel Xeon).", "Together these used 68 vCPU-hours."]}}